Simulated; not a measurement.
{"formula": "Co", "space_group": "P6_3/mmc", "property": "the elastic constants, and the bulk, shear and Young's moduli", "method": {"name": "small strains, starting from the crystal as relaxed in LAK", "program": "VASP 6.6.1", "run_in": "LAK", "as_run": ["VASP strained the relaxed crystal, in LAK."], "in_general": "The cell is strained slightly along each independent direction, its atoms are relaxed, and the elastic constants are read from the stresses, in the ground state's own method and magnetic order. The moduli are Hill's means for a dense polycrystal at 0 K. They say how a perfect crystal gives at first, and nothing of when it yields or breaks. Our DFT code, VASP or ABINIT gives the forces and stresses, and our own scripts fit the constants to them. Outside our DFT code they also relax the atoms, and they correct VASP's stress for its cutoff."}, "notes": ["VASP strained the relaxed crystal, in LAK."], "caution": "Some of these results are doubtful; see the notes after them.", "structure": {"cell": {"a": 2.528, "c": 4.122}, "sites": [["Co", "2c", "1/3", "2/3", 0.25]], "relaxed_in": "LAK", "starting_structure": "a measured one from the Crystallography Open Database"}, "values": {"bulk_modulus_in_GPa": null, "shear_modulus_in_GPa": null, "Young's_modulus_in_GPa": null}, "notes_on_the_results": {"notes": ["Stiffness: no reliable result. The energy jumps in a strained cell, as it does where the electrons end in another state, so the stresses give no reliable elastic constants.", "A linear fit to the stresses all the same gives, in GPa, C₁₁ = 337, C₁₂ = 132, C₁₃ = 102, C₃₃ = 304, C₄₄ = 45.8 (atoms relaxed under strains of about 2%, x along a and y in the plane of a and b). Hill's mean of those gives a bulk modulus of 183 GPa and a shear modulus of 75.4 GPa. These numbers may be far off, and don't count as results."]}, "run_times": {"this_calculation": ["The learned potential PET-OMat, finite-difference Hessian to precondition DFT's relaxation, 5 runs (2 atoms): 1 to 9 s each on 4 vCPUs (AMD EPYC), summing to 21 s.", "VASP, LAK relaxation in a fixed cell for the elastic constants, 3 runs (2 atoms, 20,480 k-points, spin-polarised, 1 step): 7.9 to 9.0 min each on 16 vCPUs, summing to 25 min.", "VASP, LAK relaxation in a fixed cell for the elastic constants, 2 runs (2 atoms, 20,480 k-points, spin-polarised): 4.8 h (12 steps) and 6.9 h (16 steps) on 32 vCPUs (AMD EPYC).", "Together these used 381 vCPU-hours."]}}